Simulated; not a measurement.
{"formula": "TeO2", "space_group": "P4_12_12", "property": "Seebeck coefficient against doping and temperature", "of": {"carriers": "holes"}, "method": {"name": "Boltzmann equation at a constant relaxation time, on HSE06's bands with spin–orbit coupling, as our own script fitted them to its levels and r²SCAN's", "program": "The DFT code and BoltzTraP2 26.3.1", "known_error": "In our only tests with gaps over 1 eV in r²SCAN, on three oxides and TiCoSb, whose gaps reach 2.2 eV, it fell short of all 14 measured coefficients, typically by a third."}, "notes": ["BoltzTraP2 interpolated the bands from 174 k-points that symmetry leaves distinct, and misses further points near the edges by about 1 meV.", "Each mass is that of one parabolic band with as many holes and the same conductivity or Seebeck coefficient.", "The values without an axis are for grains of all orientations side by side.", "While one sign of carrier conducts, the coefficient depends on how the relaxation time changes with energy, and not on its length. The second set of values has scattering in proportion to the density of states, which in doped crystals missed measurements by more, nearly always falling short, and sometimes had the wrong sign.", "Doping only moves the Fermi level in the static crystal's bands, which is crude at 10²¹ per cm³. Phonon drag and polarons are left out, and whether the crystal can be so doped or so heated isn't calculated.", "The remaining notes are on the crystal's structure and ground state.", "The gap in r²SCAN is typically 20 to 30% too narrow, by our tests."], "caution": "Some of these results are doubtful; see the notes after them.", "structure": {"cell": {"a": 4.845, "c": 7.7}, "sites": [["Te", "4a", 0.0299, 0.0299, 0], ["O", "8b", 0.1392, 0.2618, 0.1841]], "relaxed_in": "r²SCAN", "starting_structure": "a measured one from the Crystallography Open Database"}, "values": {"net_doping_per_cm3": [1e+18, 1e+19, 1e+20, 1e+21], "seebeck_coefficient_microvolt_per_K": {"300 K": [718, 520, 323, 137], "600 K": [788, 589, 391, 195], "900 K": [822, 624, 426, 228]}, "seebeck_coefficient_with_scattering_by_density_of_states_microvolt_per_K": {"300 K": [676, 478, 284, 120], "600 K": [766, 567, 370, 180], "900 K": [807, 609, 411, 216]}, "seebeck_coefficient_by_axis_microvolt_per_K": {"a": {"300 K": [709, 511, 314, 128], "600 K": [776, 578, 380, 184], "900 K": [813, 614, 416, 219]}, "c": {"300 K": [732, 534, 337, 149], "600 K": [802, 603, 405, 208], "900 K": [833, 635, 437, 238]}}, "conductivity_over_relaxation_time_1e18_per_ohm_m_s": {"300 K": [0.012, 0.12, 1.2, 12], "600 K": [0.011, 0.11, 1.1, 11], "900 K": [0.01, 0.1, 1.0, 9.8]}, "conductivity_over_relaxation_time_by_axis_1e18_per_ohm_m_s": {"a": {"300 K": [0.011, 0.11, 1.1, 10], "600 K": [0.0092, 0.092, 0.92, 8.6], "900 K": [0.0081, 0.081, 0.8, 7.7]}, "c": {"300 K": [0.014, 0.14, 1.4, 15], "600 K": [0.015, 0.15, 1.5, 15], "900 K": [0.014, 0.14, 1.4, 14]}}, "fermi_level_below_the_valence_band_top_eV": {"300 K": [-0.15, -0.09, -0.03, 0.05], "600 K": [-0.36, -0.24, -0.12, 0.02], "900 K": [-0.58, -0.4, -0.22, -0.03]}, "conductivity_mass_in_electron_masses": {"300 K": [2.3, 2.3, 2.3, 2.4], "600 K": [2.6, 2.6, 2.6, 2.7], "900 K": [2.8, 2.8, 2.8, 2.9]}, "seebeck_mass_in_electron_masses": {"300 K": [5.7, 5.7, 5.7, 5.4], "600 K": [4.9, 4.9, 4.8, 4.6], "900 K": [4.3, 4.3, 4.2, 4.1]}, "highest_power_factor_over_relaxation_time_1e10_W_per_m_K2_s": {"300 K": 22, "600 K": 41, "900 K": 51}, "doping_at_that_power_factor_per_cm3": {"300 K": 7e+20, "600 K": 1e+21, "900 K": 1e+21}, "seebeck_coefficient_at_that_power_factor_microvolt_per_K": {"300 K": 161, "600 K": 195, "900 K": 228}, "gap_of_these_bands_eV": 4.06}, "ground_state": {"method": "r²SCAN", "program": "dft", "energy_above_hull_meV_per_atom": 0, "magnetic_order": "none"}, "notes_on_the_results": {"notes": ["The bands are r²SCAN's, corrected by a fit to HSE06's own levels at 40 k-points. Near the edges the fit misses a point that is left out of it by about 4 meV, on average.", "The bands have a gap of 4.06 eV, against a gap of 3.34 eV in r²SCAN with spin–orbit coupling.", "Within 0.3 eV of their top, the valence bands have maxima at a point near k = (0.32, 0, 0.02) (4 valleys) and at a point near k = (0.5, 0.15, 0) (4 valleys, 0.18 eV lower). Here k is in the reciprocal axes of the conventional cell. Valleys with a barrier of under 15 meV between them count as one.", "The highest power factor is sought among the dopings of 10¹⁷ to 10²¹ per cm³ that give the coefficient the carriers' own sign, and leave the Fermi level within 0.5 eV of the gap. At 600 and 900 K it is still rising at one of those limits."]}, "run_times": {"this_property": ["r²SCAN+SOC single point with band energies, 5 runs (12 atoms, 75 k-points): from 17 s (bands at 32 k-points) to 58 s (bands at 69 k-points) on 16 vCPUs, summing to 3.0 min.", "r²SCAN+SOC single point with band energies (12 atoms, 75 k-points, bands at 3 k-points): 35 s on 4 vCPUs (AMD EPYC).", "Gaussian-process model of a hybrid's correction to the bands, 3 runs: 1 to 2 s each on 4 vCPUs (AMD EPYC), summing to 5 s.", "HSE06+SOC single point with band energies, 2 runs (12 atoms, 32 k-points, light settings): 4.5 min (bands at 12 k-points) and 9.1 min (bands at 18 k-points) on 16 vCPUs (AMD EPYC).", "BoltzTraP2, band interpolation and Boltzmann transport (12 atoms, 16 bands, 174 irreducible k-points): 6 s on 4 vCPUs (AMD EPYC).", "BoltzTraP2, band interpolation and search for valleys (12 atoms, 16 bands, 174 irreducible k-points): 3 s on 4 vCPUs (AMD EPYC).", "Together these used 4.5 vCPU-hours."]}}